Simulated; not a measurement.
{"formula": "Sr3PdGa10O20", "space_group": "C2/m", "property": "large polarons", "method": {"name": "r²SCAN, by Fröhlich's model and Feynman's solution of it, from the band masses, the Born charges and the vibrations at Γ", "program": "dft", "known_error": "In our tests on six simple semiconductors and halides, the electrons' coupling lay within 20% of the value that follows from measurements in five (listed by Devreese, arXiv:cond-mat/0004497) and was half of it in CuCl (whose measured phonon we took from memory), and holes, edges of d or f bands and compounds of Pb, Bi or Po weren't tested."}, "notes": ["Masses are in electron masses, at the polar phonons' energy from each band edge, and α is the Fröhlich coupling. The model leaves out short-range forces, which can trap a carrier whatever its α.", "Here k is in the reciprocal vectors of the cell that is given.", "The remaining notes are on the crystal's structure and ground state.", "In our tests on compounds of Rh, Ir, Pd, Pt or Au with oxygen or a halogen, the gap in r²SCAN was typically 30 to 50% narrower than HSE06's, which may itself be too wide."], "structure": {"cell": {"a": 15.509, "b": 11.621, "c": 5.153, "beta": 108.75}, "sites": [["Sr", "2a", 0, 0, 0], ["Sr", "4i", 0.2749, 0, 0.291], ["Pd", "2b", 0, 0.5, 0], ["Ga", "4h", 0, 0.3672, 0.5], ["Ga", "8j", 0.1385, 0.2838, 0.168], ["Ga", "8j", 0.1424, 0.1361, 0.6549], ["O", "4i", 0.0943, 0, 0.4948], ["O", "4i", 0.4326, 0, 0.6019], ["O", "8j", 0.0752, 0.382, 0.8876], ["O", "8j", 0.0802, 0.2528, 0.4248], ["O", "8j", 0.1408, 0.1407, 0.011], ["O", "8j", 0.2407, 0.3632, 0.3493]], "relaxed_in": "r²SCAN", "starting_structure": "a guess, made by putting other elements into another crystal's structure, and relaxing or resizing it with learned potentials"}, "values": {"electron_frohlich_coupling": null, "electron_polaron_binding_meV": null, "electron_polaron_mass_m_e": null, "hole_frohlich_coupling": 10.2, "hole_polaron_binding_meV": null, "hole_polaron_mass_m_e": null, "mean_longitudinal_polar_phonon_meV": 43}, "ground_state": {"method": "r²SCAN", "program": "dft", "energy_above_hull_meV_per_atom": 0, "magnetic_order": "none"}, "notes_on_the_results": {"notes": ["ε∞ is 3.64 and ε₀ is 14.3, and 1/ε∞ − 1/ε₀, as a mean over directions, is 0.203. The longitudinal polar modes that screen most lie between 12 and 94 meV. One mean stands for them only roughly.", "Electrons, at the zone-boundary point k = (0.5, 0.5, 0): the conductivity mass is 28, and α uses ⟨√m⟩² = 32. Summed over the polar modes, α is 22.07, and with a mean phonon of 43 meV the length √(ħ/2mω) is 1.7 Å. The polaron is bound by 2340 meV, and its mass is 240000. With the band's anisotropy, the coupling adds to the polaron's mass, to first order, as α = 34.11 would in a round band. By direction and band, the masses run from about 8.2 to 330 or more, so one mass stands for them only roughly. The polaron's binding and mass are unsure, since so strongly coupled a carrier may well trap itself and hop, which a large polaron's model doesn't describe. Many carriers would lie further from the edge than the band was followed, so the conductivity mass and the polaron's mass are rough. None of these numbers for the electrons counts as a value, since in some directions their band turns back short of the energy at which its mass is fitted, so that the fitted masses jump from one direction to the next.", "Holes, at the zone-boundary point k = (1, 0, −0.5): the conductivity mass is 3.9, and α uses ⟨√m⟩² = 6.9. Summed over the polar modes, α is 10.23, and with a mean phonon of 43 meV the length √(ħ/2mω) is 3.6 Å. The polaron is bound by 607 meV, and its mass is 1400. With the band's anisotropy, the coupling adds to the polaron's mass, to first order, as α = 17.57 would in a round band. By direction and band, the masses run from about 1.3 to 36 or more, so one mass stands for them only roughly. The polaron's binding and mass count as no value, since so strongly coupled a carrier may well trap itself and hop, which a large polaron's model doesn't describe. Many carriers would lie further from the edge than the band was followed, so the conductivity mass and the polaron's mass are rough.", "Each band within 0.12 eV of an edge is calculated out to 0.4 Å⁻¹ from it, and interpolated smoothly between the calculated directions. The conductivity mass is from the carriers' mean squared speed in those bands, by Boltzmann's weights. Their kT is set to two fifths of the phonons' energy, so that a parabolic band's current would be carried at that energy.", "For the coupling and the range of masses, a band is taken as a parabola in each direction, which understates α and the polaron's mass where it flattens further out. Where it doesn't reach the phonons' energy, the parabola is fitted where it comes nearest to that, and is rough. In the coupling, a split-off band counts by its Boltzmann factor at 300 K, or is left out if it's over 0.04 eV away and flat in some direction. A polaron's mass is the conductivity mass times the factor that Feynman's whole solution gives for the ellipsoid that best fits its band."]}, "run_times": {"this_property": ["r²SCAN DFPT Γ-point phonons, permittivity and Born charges with their ground state (34 atoms, 36 k-points, further k-points of its own for the field's response): 6.6 min on 16 vCPUs (Intel Xeon).", "r²SCAN single point with band energies, 2 runs (34 atoms, 24 k-points): 46 s (bands at 105 k-points) and 2.8 min (bands at 189 k-points) on 16 vCPUs (Intel Xeon).", "Together these used 2.7 vCPU-hours."]}}